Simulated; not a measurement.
{"formula": "Sc8CTe3Se3", "space_group": "R-3m", "property": "plasma frequency and Fermi velocity", "method": {"name": "r²SCAN", "program": "The DFT code and BoltzTraP2 26.3.1", "known_error": "In our tests on 28 metals, its plasma frequencies missed the measured ones by 13% in the median and were mostly too high, most of all in the magnets Fe and FeSn, at 1.7 and 2.6 times the measured."}, "notes": ["BoltzTraP2 interpolated the bands from 489 irreducible k-points. The sums over the Fermi surface are at 300 K, without spin–orbit coupling. The plasma frequency is Drude's, unscreened. All electrons are taken to have one mean free path λ, which isn't calculated. Correlations that make electrons heavier are left out."], "values": {"plasma_frequency_eV": 2.28, "rms_fermi_velocity_1e5_m_per_s": 2.97, "resistivity_times_mean_free_path_1e-16_ohm_m2": 29.5, "lowest_plasma_frequency_eV": 1.72, "highest_plasma_frequency_eV": 2.51, "resistivity_times_mean_free_path_along_best_axis_1e-16_ohm_m2": 24.8, "resistivity_times_mean_free_path_along_worst_axis_1e-16_ohm_m2": 47.7}, "structure": {"cell": {"a": 7.783, "c": 20.006}, "sites": [["Sc", "6c", 0, 0, 0.264], ["Sc", "18h", 0.1404, 0.8596, 0.0628], ["C", "3a", 0, 0, 0], ["Te", "9d", 0.5, 0, 0.5], ["Se", "9e", 0.5, 0, 0]], "relaxed_in": "r²SCAN", "starting_structure": "a calculated one from the Alexandria database"}, "ground_state": {"method": "r²SCAN", "program": "dft", "energy_above_hull_meV_per_atom": 80, "magnetic_order": "none"}, "notes_on_the_results": {"notes": ["The plasma frequency is 2.51 eV in the ab plane and 1.72 along c, with a root mean square of 2.28. On their own k-mesh, these sums have 0.53 states per eV and atom at the Fermi level.", "The resistivity times λ is 24.8 × 10⁻¹⁶ Ω m² in the ab plane and 47.7 along c, with a harmonic mean of 29.5."]}, "run_times": {"this_property": ["r²SCAN single point with band energies, 7 runs (15 atoms, 5×5×5 k-mesh): from 8 s (bands at 80 k-points) to 69 s (bands at 489 k-points) on 16 vCPUs, summing to 4.5 min.", "BoltzTraP2, band interpolation and Boltzmann transport, 4 runs (15 atoms, 7 bands): from 2 s (32 irreducible k-points) to 3 s (489 irreducible k-points) on 4 vCPUs (Intel Xeon), summing to 10 s.", "Together these used 72 vCPU-minutes."]}}